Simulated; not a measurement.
{"property": "XPS core-level shifts at a defect", "host": "β-Si₃N₄", "formula": "Si3N4", "space_group": "P6_3/m", "defect": "P on a site of N", "symbol": "P_N(+2)", "charge": 2, "series": ["Core-level shifts of P in β-Si₃N₄", "Core-level shifts of the host's atoms around a guest on a site of N in β-Si₃N₄"], "method": "Every value is calculated by DFT, and not measured, in the plane-wave PAW program VASP 6.6.1. The cell has 168 sites, on a lattice from r²SCAN in our DFT code, with one mean-value k-point, a cutoff of 410 eV and the PAW files N, P_GW and Si_GW. The start is the lowest state of this charge in an earlier search of many sites, shapes and spins, in r²SCAN and HSE06. Its relaxation is in the meta-GGA r²SCAN, as a closed shell. That state's bonds, charges and core levels are used to choose at most three atoms, within 5.5 Å of the defect. On that structure, r²SCAN, the screened hybrid HSE06 and the GGA PBEsol give each one's binding energy as the difference of two total energies (ΔSCF), without and with a whole core hole. Its electron leaves the cell, the valence electrons relax, and the atoms and the other core electrons are held. The hole has no spin, and there is no spin–orbit coupling. Such an energy holds a constant of the PAW file, so only its shift is given, from a reference in the same supercell. Our own code aligns each cell with the perfect one by its far atoms' core levels, and takes out the potential of a charged defect's images, as Kumagai and Oba's point charges (Phys. Rev. B 89, 195205) in the crystal's calculated static permittivity. Bader charges are from critic2, with the smooth valence density summed in the whole density's basins, so they can differ from all-electron ones. The warm-ups start from neutral atoms' density, which in a charged cell draws a harmless warning from VASP's mixer (BRMIX).", "definitions": "A positive shift is to a higher binding energy. It's that between two peaks of one sample, with one Fermi level, in the limit of few defects. A defect that moves the Fermi level also moves all the peaks together, which isn't counted. A charged defect's own potential is counted, with no screening by free carriers or by a nearby defect of the other sign. The initial-state part is from the Kohn–Sham core level in the ground state, and the screening part is the rest, which is negative where the electrons screen the hole better than at the reference. The final state is the one that an SCF with a closed shell reached, and there are no satellites, widths or intensities. Few atoms lie beside a dilute defect, so a shift doesn't show that its peak could be seen. A small v is a vacancy.", "lab_check": "This method missed its lab check, whose mark was a mean miss of 25%. On 36 shifts of a host's atom with one or two known bonds changed, r²SCAN's mean miss was 0.63 eV, or 56% of the measured shifts' mean size (59% in HSE06 and 52% in PBEsol). Of the 34 that were measured at 0.3 eV or more, it gave 33 the right sign and 1 almost no shift, but it gave the smaller shift of Si–H in silicon the wrong sign. All are lines of O, C, Si, Ge or As, so no metal's line was checked, and none was measured at a lone defect in a bulk crystal. They are of the same bond at a surface, at an interface or in a film, where its strain, screening and charge differ. Our shift was too large in 13 of the 14 where our defect was charged (mostly O–H), and too small in 15 of the 22 where it was neutral. On 6 shifts between two forms of a guest, mostly in heavily doped or implanted samples, r²SCAN's mean miss was 2.55 eV (89%), with every sign right. Most of that miss is from two shifts in SiO₂ between forms of opposite charge, which it made about 2.5 times too large.", "known_error": "In our tests in r²SCAN, a cell about twice as large moved 35 shifts at 16 charged defects by a mean 0.02 eV (1.5% of their mean size) and at most 0.08, and 12 shifts at 6 neutral ones by a mean 0.04 eV (6%) and at most 0.15, at a deep defect in silicon. A cutoff of 600 eV with harder PAW files for the light elements moved 20 shifts by a mean 0.01 eV (0.7%). Like atoms' core levels in the perfect cells differ by up to 0.04 eV, and mostly by under 0.01, so a shift of under 0.1 eV means little. Searching 47 defects again, with three times the random moves, found a state that was over 0.1 eV lower at 5 of their 154 stable charges (3%), all in oxides.", "notes": ["In our tests on a few gas molecules, the frozen core of this PAW file for P made P 2p shifts about 8% larger than all-electron ΔSCF's in PySCF.", "In our tests on a few gas molecules, the frozen core of this PAW file for Si made Si 2p shifts about 10% larger than all-electron ΔSCF's in PySCF with bonds to F or Cl, and about 20% with bonds to O."], "lines": [{"line": "P 2p", "atom": "P1", "which": "the defect's own P", "neighbours_in_r²SCAN": "1 N at 1.85 Å and 3 Si at 2.19 Å", "Bader_charge_in_r²SCAN_e": -0.8, "against": "the line of P_Si(+1) in the same crystal", "shift_eV": {"r²SCAN": -3.02, "HSE06": -2.99, "PBEsol": -2.76}, "agreement_between_methods": "The three methods agree on the sign. They span 0.26 eV, or 9% of their mean size.", "parts_in_r²SCAN_eV": {"initial_state": -2.54, "screening": -0.48}, "alignment_and_images_included_in_r²SCAN_eV": 0.52, "reference_sites_in_r²SCAN": [{"neighbours": "4 N at 1.65 to 1.66 Å", "Bader_charge_e": 3.45}]}, {"line": "Si 2p", "atom": "Si3", "which": "the Si whose bonds the defect changes most, or one of several such, which is on or near a site of its own, 2.2 Å from the nearest part of the defect", "neighbours_in_r²SCAN": "3 N at 1.69 to 1.71 Å and 1 P at 2.19 Å", "Bader_charge_in_r²SCAN_e": 2.98, "against": "the line of Si in the perfect crystal", "shift_eV": {"r²SCAN": 0.8, "HSE06": 0.86, "PBEsol": 0.81}, "agreement_between_methods": "The three methods agree on the sign. They span 0.06 eV, or 7% of their mean size.", "parts_in_r²SCAN_eV": {"initial_state": 1.01, "screening": -0.21}, "alignment_and_images_included_in_r²SCAN_eV": 0.92, "reference_sites_in_r²SCAN": [{"neighbours": "4 N at 1.73 to 1.74 Å", "Bader_charge_e": 3.08}]}, {"line": "N 1s", "atom": "N2", "which": "the N whose bonds the defect changes most, or one of several such, which is on or near a site of its own, 1.8 Å from the nearest part of the defect", "neighbours_in_r²SCAN": "1 P at 1.85 Å and 3 Si at 1.92 Å", "Bader_charge_in_r²SCAN_e": -2.15, "against": "the line of N on the same kind of site in the perfect crystal", "shift_eV": {"r²SCAN": 3.23, "HSE06": 3.32, "PBEsol": 3.07}, "shift_from_the_mean_line_of_all_its_sites_eV": {"r²SCAN": 2.93, "HSE06": 3.02, "PBEsol": 2.79}, "agreement_between_methods": "The three methods agree on the sign. They span 0.25 eV, or 8% of their mean size.", "parts_in_r²SCAN_eV": {"initial_state": 3.87, "screening": -0.64}, "alignment_and_images_included_in_r²SCAN_eV": 0.93, "reference_sites_in_r²SCAN": [{"share": 0.75, "neighbours": "3 Si at 1.73 to 1.74 Å", "Bader_charge_e": -2.31, "shift_from_the_mean_eV": 0.1}, {"is_this_atom's": true, "share": 0.25, "neighbours": "3 Si at 1.73 Å", "Bader_charge_e": -2.31, "shift_from_the_mean_eV": -0.3}]}], "structure_in_r²SCAN": {"shape": "One P lies 0.57 Å from a 3-fold site of N, with 1 N at 1.85 Å and 3 Si at 2.19 Å. The site of N that holds P is of kind 2 of 2, which has 3 Si at 1.73 Å in the perfect crystal.", "largest_force_eV_per_Å": 0.02, "triplet_above_the_closed_shell_at_this_structure_and_k_point_eV": 3.46, "nearest_and_most_shifted_atoms": {"columns": "atom, x, y and z (Å from the defect's middle), Bader charge (e), and initial-state shift (eV; N 1s, P 2p and Si 2p) from its own site in the perfect crystal, or for one of the defect's own atoms from its reference", "rows": ["P1 0.000 0.000 0.000 -0.80 -2.54", "N2 0.000 0.000 1.849 -2.15 +3.87", "Si3 -1.721 1.232 -0.547 +2.98 +1.01", "Si4 1.927 0.875 -0.547 +2.98 +1.01", "Si5 -0.207 -2.106 -0.547 +2.98 +1.00", "N6 -1.617 2.113 0.911 -2.30 +1.15", "N7 2.638 0.344 0.911 -2.30 +1.15", "N8 -1.021 -2.457 0.911 -2.30 +1.15", "Si9 -1.502 1.107 2.293 +3.06 +1.58", "Si10 1.710 0.748 2.293 +3.05 +1.58", "Si11 -0.208 -1.855 2.292 +3.06 +1.58", "N12 1.423 -2.562 -0.580 -2.31 +1.02", "N13 -2.930 0.049 -0.580 -2.31 +1.02", "N14 1.507 2.514 -0.581 -2.31 +1.02", "N15 2.510 0.270 -2.020 -2.30 +1.19", "N16 -1.489 2.039 -2.020 -2.30 +1.19", "N17 -1.021 -2.309 -2.020 -2.30 +1.19", "N18 0.000 0.000 -3.297 -2.29 +1.37"]}, "references": {"P_Si(+1)": "One P lies on a 4-fold site of Si, with 4 N at 1.65 to 1.66 Å."}, "primitive_cell_Å": ["0.0000 0.0000 -2.9061", "3.8027 -6.5865 0.0000", "-7.6055 0.0000 0.0000"], "supercell_matrix": [[0, 2, 1], [0, 1, -1], [-4, -1, 0]], "nearest_image_Å": 13.2}, "run_times": ["r²SCAN relaxation in VASP, with core levels and a triplet's single point, 2 runs (168 atoms): 710 to 785 s each on 16 vCPUs (AMD EPYC).", "r²SCAN relaxation of the perfect cell in VASP, with core levels and Bader charges (168 atoms): 447 s on 16 vCPUs (AMD EPYC).", "r²SCAN single point in VASP, and its Bader charges in critic2, 3 runs (168 atoms): 211 to 340 s each on 16 vCPUs (AMD EPYC).", "r²SCAN single points without a core hole and with each, in VASP, from a semilocal warm-up, 4 runs (168 atoms): 357 to 740 s each on 16 vCPUs (AMD EPYC, Intel Xeon).", "HSE06 single point without a core hole, in VASP, from a semilocal warm-up, 3 runs (168 atoms): 534 to 806 s each on 16 vCPUs (AMD EPYC, Intel Xeon).", "HSE06 single point with a core hole, in VASP, from a semilocal warm-up, 7 runs (168 atoms): 650 to 888 s each on 16 vCPUs (AMD EPYC, Intel Xeon).", "PBEsol single points without a core hole and with each, in VASP, from a semilocal warm-up, 4 runs (168 atoms): 148 to 309 s each on 16 vCPUs (Intel Xeon).", "PBEsol single point without a core hole, in VASP, from a semilocal warm-up (168 atoms): 168 s on 16 vCPUs (AMD EPYC)."]}